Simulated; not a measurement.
{"material": "amorphous Ge₄₈As₁₃Te₃₉", "nominal_atomic_percent": {"As": 13.0, "Ge": 48.0, "Te": 39.0}, "how_its_cells_were_made": "A learned potential (a NEP) cooled 6 melts of about 100 atoms (starting temperature 1200 K) at 0.7 K/ps, under 0.3 GPa, and another, PET-MAD, annealed them. VASP, in r²SCAN+rVV10 without spin, then relaxed each glass's atoms and volume at 0 K. The melts were cooled under a load, which was chosen to bring six trial glasses near their measured densities. So fast a quench leaves more disorder than a real glass has, and the composition may really crystallise or unmix.", "cell": "Number 6 of 6. One cell's values scatter about the glass's.", "atoms_in_the_cell": {"As": 14, "Ge": 49, "Te": 40}, "structure": {"method": "A learned potential's quench, last relaxed in r²SCAN+rVV10 by our DFT code.", "cubic_cell_side_angstrom": 14.417, "positions_angstrom": {"As": [[9.64, 12.81, 0.9], [1.38, 14.03, 6.59], [10.86, 13.18, 11.24], [5.42, 6.67, 11.47], [13.18, 8.41, 1.18], [0.05, 4.72, 12.3], [2.23, 11.47, 4.04], [12.24, 4.61, 11.37], [12.21, 2.73, 9.81], [14.42, 12.43, 12.1], [14.23, 1.37, 10.16], [9.11, 12.38, 5.57], [5.15, 5.24, 13.41], [2.48, 11.21, 6.44]], "Ge": [[1.28, 2.65, 11.71], [5.64, 9.24, 11.93], [7.35, 11.86, 0.4], [12.95, 14.38, 11.77], [5.17, 3.12, 12.12], [6.83, 5.46, 5.29], [13.97, 7.8, 6.77], [13.13, 9.0, 3.58], [11.21, 3.22, 13.11], [9.73, 8.76, 12.83], [0.47, 13.18, 4.35], [14.0, 12.64, 7.75], [10.7, 8.63, 0.93], [14.0, 4.73, 0.36], [7.58, 14.3, 5.46], [3.31, 3.53, 10.54], [6.57, 10.79, 8.39], [9.38, 14.02, 13.1], [4.74, 8.19, 6.85], [0.5, 10.16, 0.76], [1.93, 1.55, 13.85], [1.97, 8.82, 7.05], [1.14, 9.82, 12.7], [3.35, 6.02, 10.16], [3.53, 10.84, 12.24], [6.06, 12.51, 2.51], [5.04, 11.12, 6.33], [12.6, 10.47, 9.86], [10.38, 6.99, 5.33], [0.96, 6.88, 11.04], [7.29, 5.64, 10.15], [0.83, 6.79, 1.19], [1.15, 12.49, 9.87], [8.98, 2.06, 12.99], [0.82, 2.81, 1.34], [0.55, 1.11, 3.32], [4.0, 13.16, 3.73], [11.12, 13.78, 5.32], [7.43, 5.51, 14.3], [12.57, 4.1, 7.78], [4.93, 4.08, 2.37], [7.77, 7.27, 1.74], [12.75, 3.55, 5.34], [10.9, 7.18, 9.45], [10.25, 2.98, 5.1], [8.44, 7.75, 9.37], [9.85, 0.09, 9.23], [1.45, 13.49, 13.85], [3.19, 4.02, 6.52]], "Te": [[6.9, 13.23, 12.65], [8.46, 1.94, 6.78], [3.63, 12.94, 10.56], [0.2, 5.67, 8.3], [7.62, 8.63, 6.99], [7.99, 3.07, 0.75], [4.35, 9.33, 9.25], [1.83, 8.82, 2.72], [7.27, 0.38, 2.93], [3.17, 0.96, 2.82], [11.08, 11.03, 14.03], [0.67, 2.1, 5.8], [5.34, 3.18, 4.92], [11.05, 1.09, 3.38], [12.56, 1.16, 14.07], [11.68, 9.06, 7.58], [3.56, 12.1, 0.16], [3.68, 2.1, 8.43], [2.26, 4.63, 2.64], [6.46, 9.3, 0.22], [12.69, 11.79, 4.57], [0.84, 9.73, 9.57], [4.86, 5.72, 7.93], [8.08, 9.96, 10.81], [9.12, 5.06, 3.73], [12.37, 8.63, 11.91], [7.36, 2.21, 10.91], [5.49, 6.68, 3.17], [10.15, 5.14, 7.79], [14.18, 12.66, 1.31], [9.01, 5.89, 12.25], [12.1, 0.31, 7.63], [9.4, 12.04, 8.12], [2.35, 7.46, 13.46], [5.03, 13.82, 6.2], [4.53, 1.55, 14.08], [6.5, 10.52, 4.12], [11.45, 4.75, 0.82], [13.05, 6.38, 4.64], [10.28, 9.24, 3.5]]}}, "density": {"method": "The volume that VASP's r²SCAN+rVV10 gave after the learned potential's quench.", "known_error": "It was about 4% under the measured density in 32 chalcogenide glasses and films.", "g_per_cm3": 5.38}, "thermal_conductivity": {"method": "Calculated by the harmonic theory of Allen and Feldman, in r²SCAN+rVV10 without spin, by our plane-wave PAW DFT code. That relaxed the cell's atoms again at its volume, to 0.003 eV/Å, and found its force constants by perturbation theory, at 300 eV and Γ. They were interpolated to 4×4×4 wavevectors. The long-ranged forces of the Born charges are left out in this cell, where the filled and empty levels at that k-point, which may be a defect's, lie within 0.5 eV, and the levels there are smeared by 0.05 eV. A mode's diffusivity sums its couplings to the others by the heat flux, and we gave that sum's delta function a Gaussian's standard deviation of 0.37 meV, which is four spacings of the lower half of the modes. The modes have Bose–Einstein statistics, and the structure is frozen at every temperature. Anharmonicity, the long free paths of sound waves, any electrons' heat and a film's interfaces are left out.", "known_error": "It usually reads low, and it failed its check on changes. For about 35 chalcogenide glasses and films at room temperature, it gave a median of about 0.75 of the measured value, and 0.6 to 1.15 for eight in ten. Most bulk selenides read about 0.7, as did Ge₂Sb₂Te₅, the best-measured film, while one laboratory's films and two Te-rich glasses mostly read high. It followed the changes among bulk Ge–Ga–Se glasses, but among like tellurides it did worse than assuming none. Other temperatures are unchecked, and many such glasses soften or crystallise below 600 K.", "at_300_k_w_per_m_k": 0.188, "along_x_y_and_z_at_300_k_w_per_m_k": [0.19, 0.195, 0.178], "by_temperature_w_per_m_k": {"100 K": 0.17, "150 K": 0.18, "200 K": 0.184, "250 K": 0.186, "300 K": 0.188, "400 K": 0.189, "500 K": 0.189, "600 K": 0.189}}, "run_times": ["r²SCAN+rVV10 relaxation, perturbation theory and Allen–Feldman sums in our DFT code (103 atoms): 1,014 s on 16 vCPUs (AMD EPYC)."]}